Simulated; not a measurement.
{"formula": "SrAg(SO4)2", "space_group": "P-1", "property": "phonon spectrum", "method": {"name": "harmonic phonons by finite displacements in r²SCAN", "program": "The DFT code for the forces and phonopy 4.13 for the dynamical matrices, with our own scripts for the force constants, their interpolation and the sums", "known_error": "In our tests of r²SCAN on magnetic insulators, mostly with a U, the highest optical frequency at Γ, without any longitudinal shift, was typically 1% from the measured one and at worst 35% (17 crystals), and the entropy, which lacks the spins' part, up to 22% too low (4). Those tests had phonopy's usual interpolation, and not this one, which hasn't been tested against measurement. It's least sure for the softest sound waves, which it can make too stiff or too soft, and so for the displacements, above all in layers, chains or molecules."}, "notes": ["The force constants are from frozen waves at 8 distinct wavevectors, on a superlattice that is at least 9 Å across. One further wave was calculated apart, and the interpolation doesn't use it.", "The LO–TO splitting is from Born charges and ε∞ found by perturbation theory with PBEsol+U, on the crystal as relaxed in PBEsol+U, with a U of 5 eV on Ag, so the longitudinal modes and the highest frequency are less sure than the rest.", "The optical frequencies at Γ are without the shift of the longitudinal modes.", "On a superlattice under 10 Å across the displacements may be off by 5% or more, since it has few of the long waves on which they rest.", "The sums over the modes are given whether or not the crystal survives to each temperature, and leave out anharmonicity, thermal expansion and the spins' part.", "An instability between the calculated wavevectors could be missed, as could a weak one to a uniform strain.", "The Debye temperature is that of a Debye spectrum with the same mean frequency, and can lie far from the usual one, which rests on the sound waves.", "Wavevectors q are in the reciprocal axes of the conventional cell.", "The remaining notes are on the crystal's structure and ground state.", "r²SCAN can choose the wrong magnetic order, or give one to a crystal that really has none."], "caution": "The crystal's structure or ground state is in some doubt; see the notes after the results.", "values": {"has_imaginary_modes": false, "highest_frequency_cm-1": 1205, "optical_frequencies_at_gamma_cm-1": [74, 87, 93, 104, 108, 125, 137, 142, 159, 175, 183, 191, 206, 262, 288, 422, 437, 456, 459, 581, 590, 607, 608, 615, 617, 964, 966, 992, 1002, 1063, 1120, 1153, 1171], "highest_longitudinal_frequency_at_gamma_cm-1": 1201, "frequencies_at_zone_boundary_cm-1": {"q = (0, 1/2, 1/2)": [42, 71, 78, 86, 89, 102, 118, 132, 139, 142, 153, 156, 164, 167, 180, 241, 242, 275, 429, 433, 451, 468, 580, 584, 605, 613, 622, 624, 965, 966, 999, 1018, 1081, 1101, 1183, 1189], "q = (0, 0, 1/2)": [43, 48, 57, 67, 86, 94, 101, 108, 136, 136, 138, 149, 165, 184, 190, 233, 263, 300, 423, 437, 447, 469, 591, 594, 603, 611, 612, 622, 966, 967, 991, 1003, 1117, 1126, 1164, 1179], "q = (1/2, 0, 0)": [60, 77, 82, 82, 92, 99, 104, 124, 137, 138, 164, 173, 179, 192, 198, 215, 216, 270, 426, 426, 456, 469, 582, 584, 606, 614, 624, 625, 960, 968, 1019, 1066, 1095, 1103, 1161, 1169], "q = (1/2, 1/2, 1/2)": [65, 71, 85, 90, 92, 98, 98, 124, 138, 141, 157, 159, 168, 188, 197, 218, 229, 269, 422, 446, 460, 461, 580, 584, 610, 613, 618, 624, 960, 966, 1010, 1061, 1071, 1103, 1163, 1205], "q = (1/2, 1/2, 0)": [68, 73, 80, 88, 102, 108, 110, 123, 143, 144, 157, 158, 165, 181, 188, 218, 228, 269, 434, 434, 455, 464, 581, 584, 607, 619, 620, 621, 962, 965, 1011, 1058, 1082, 1098, 1182, 1184], "q = (0, 1/2, 0)": [72, 73, 75, 84, 92, 108, 127, 133, 137, 143, 154, 155, 163, 164, 192, 224, 234, 284, 427, 429, 458, 466, 581, 584, 609, 609, 616, 632, 965, 967, 999, 1020, 1084, 1100, 1176, 1196], "q = (1/2, 0, 1/2)": [73, 83, 88, 95, 97, 106, 120, 122, 135, 143, 155, 157, 168, 190, 192, 203, 232, 267, 419, 435, 459, 463, 581, 587, 610, 612, 621, 627, 962, 966, 1023, 1079, 1084, 1097, 1155, 1175]}, "dispersion_cm-1": {"(ζ, 0, 0)": {"ζ = 0": [0, 0, 0, 75, 87, 98, 108, 108, 125, 137, 149, 166, 175, 183, 191, 232, 262, 289, 422, 437, 458, 459, 581, 590, 609, 612, 615, 626, 965, 967, 992, 1056, 1098, 1120, 1153, 1171], "ζ = 1/4*": [51, 55, 72, 84, 89, 93, 113, 118, 126, 143, 159, 162, 169, 183, 191, 218, 261, 270, 422, 434, 457, 464, 580, 587, 607, 612, 620, 628, 963, 967, 1006, 1062, 1099, 1110, 1157, 1170], "ζ = 1/2": [60, 77, 82, 82, 92, 99, 104, 124, 137, 138, 164, 173, 179, 192, 198, 215, 216, 270, 426, 426, 456, 469, 582, 584, 606, 614, 624, 625, 960, 968, 1019, 1066, 1095, 1103, 1161, 1169]}, "(0, ζ, 0)": {"ζ = 0": [0, 0, 0, 74, 90, 94, 108, 125, 125, 139, 152, 175, 177, 183, 191, 212, 262, 290, 422, 437, 457, 459, 581, 590, 607, 609, 615, 632, 967, 967, 992, 1009, 1071, 1120, 1171, 1193], "ζ = 1/4*": [43, 46, 73, 79, 88, 101, 122, 130, 136, 141, 149, 166, 172, 174, 191, 216, 247, 286, 425, 433, 458, 462, 579, 588, 607, 610, 613, 633, 966, 968, 993, 1016, 1076, 1114, 1172, 1195], "ζ = 1/2": [72, 73, 75, 84, 92, 108, 127, 133, 137, 143, 154, 155, 163, 164, 192, 224, 234, 284, 427, 429, 458, 466, 581, 584, 609, 609, 616, 632, 965, 967, 999, 1020, 1084, 1100, 1176, 1196]}, "(0, 0, ζ)": {"ζ = 0": [0, 0, 0, 76, 87, 93, 108, 110, 125, 142, 156, 172, 175, 183, 191, 210, 262, 297, 422, 437, 456, 459, 590, 592, 608, 609, 615, 618, 966, 967, 992, 1002, 1115, 1120, 1167, 1171], "ζ = 1/4*": [24, 32, 46, 67, 85, 95, 104, 116, 129, 136, 146, 161, 174, 183, 187, 225, 262, 298, 423, 437, 450, 465, 590, 593, 605, 611, 612, 621, 966, 967, 991, 1003, 1116, 1123, 1165, 1176], "ζ = 1/2": [43, 48, 57, 67, 86, 94, 101, 108, 136, 136, 138, 149, 165, 184, 190, 233, 263, 300, 423, 437, 447, 469, 591, 594, 603, 611, 612, 622, 966, 967, 991, 1003, 1117, 1126, 1164, 1179]}}, "density_of_states": {"bin_width_cm-1": 100, "percent_of_modes": [14, 27, 9, 0, 11, 6, 11, 0, 0, 6, 8, 8, 0]}, "mean_frequency_cm-1": 459, "mean_frequency_by_element_cm-1": {"Ag": 130, "Sr": 100, "S": 661, "O": 494}, "debye_temperature_of_the_mean_frequency_K": 880, "widest_gap_cm-1": 326, "branch_groups": [{"branches": 18, "range_cm-1": [0, 300], "kinetic_energy_percent": {"O": 56, "Sr": 17, "Ag": 16, "S": 11}}, {"branches": 4, "range_cm-1": [419, 469], "kinetic_energy_percent": {"O": 98}}, {"branches": 2, "range_cm-1": [576, 594], "kinetic_energy_percent": {"O": 78, "S": 21}}, {"branches": 4, "range_cm-1": [603, 634], "kinetic_energy_percent": {"O": 78, "S": 22}}, {"branches": 2, "range_cm-1": [960, 968], "kinetic_energy_percent": {"O": 97}}, {"branches": 4, "range_cm-1": [991, 1134], "kinetic_energy_percent": {"O": 58, "S": 42}}, {"branches": 2, "range_cm-1": [1153, 1205], "kinetic_energy_percent": {"O": 57, "S": 43}}], "zero_point_energy_meV_per_atom": 85.3, "vibrational_free_energy_meV_per_atom": {"50 K": 85, "100 K": 83, "200 K": 71, "298 K": 53, "600 K": -35, "1000 K": -203}, "vibrational_entropy_J_per_K_mol_atoms": {"50 K": 2.2, "100 K": 6.9, "200 K": 14.7, "298 K": 20.8, "600 K": 34.4, "1000 K": 46.0}, "isochoric_heat_capacity_J_per_K_mol_atoms": {"50 K": 4.5, "100 K": 9.0, "200 K": 13.8, "298 K": 16.8, "600 K": 21.7, "1000 K": 23.6}, "isochoric_specific_heat_at_298_K_J_per_g_K": 0.522, "mean_on_site_force_constant_N_per_m": {"Ag": 153, "Sr": 62, "S": 1159, "O": 345}, "rms_displacement_along_one_axis_at_298_K_Å": {"Ag": 0.099, "Sr": 0.113, "S": 0.09, "O": 0.119}, "rms_displacement_along_one_axis_at_0_K_Å": {"Ag": 0.04, "Sr": 0.047, "S": 0.044, "O": 0.064}, "rms_displacement_by_axis_at_298_K_Å": {"Ag": {"a": 0.087, "b": 0.099, "c": 0.101}, "Sr": {"a": 0.106, "b": 0.116, "c": 0.113}, "S": {"a": 0.081, "b": 0.089, "c": 0.094}, "O": {"a": 0.11, "b": 0.117, "c": 0.124}}}, "structure": {"cell": {"a": 4.86, "b": 4.902, "c": 7.67, "alpha": 86.89, "beta": 72.55, "gamma": 61.07}, "sites": [["Ag", "1a", 0, 0, 0], ["Sr", "1g", 0, 0.5, 0.5], ["S", "2i", 0.4685, 0.7745, 0.2574], ["O", "2i", 0.1925, 0.262, 0.8062], ["O", "2i", 0.2379, 0.0548, 0.1863], ["O", "2i", 0.3502, 0.833, 0.4609], ["O", "2i", 0.4726, 0.4914, 0.2024]], "relaxed_in": "r²SCAN", "starting_structure": "a calculated one from the Alexandria database"}, "ground_state": {"method": "r²SCAN", "program": "dft", "energy_above_hull_meV_per_atom": 36, "magnetic_order": "antiferromagnetic"}, "notes_on_the_results": {"notes": ["For the interpolation, each force constant, apart from the dipoles' part, which is summed by Ewald's method, is shared among its pair's periodic images, with weights that fall as the seventh power of their distance, and the shares are then adjusted to meet Born and Huang's conditions of rotational invariance and zero stress. That leaves the modes at the superlattice's own wavevectors as they were calculated.", "Calculated apart, the lowest mode is 25 cm⁻¹ at q = (1/8, 1/8, −1/8), where the interpolation gives 24.", "The zone's boundary is listed only where a wave doubles the cell. The softest mode there has 36% of its kinetic energy on Ag, 30% on O, 20% on Sr and 14% on S, and moves the atoms mostly along c.", "The forces are those of its calculated antiferromagnetic order at 0 K.", "The dispersion's lines are in the reciprocal axes of the conventional cell, and run from Γ up to the wave that doubles the primitive cell. A point with * is interpolated, which is least sure for the lowest branches, and can make a real mode imaginary, or an imaginary one real. At ζ = 0 the longitudinal modes have their shift for that direction. On a superlattice under 10 Å across, a low mode with * can be off by half or more, as one was in our test of HfVGe.", "The remaining notes are on the crystal's structure and ground state.", "The crystal's relaxation began in space group R-3 with 12 atoms in the primitive cell, and didn't keep that symmetry.", "Without a U, the gap in r²SCAN of a compound with moments on an open d shell can be several times too narrow."]}, "run_times": {"this_property": ["r²SCAN single point, 179 runs (spin-polarised): from 22 s (24 atoms, 240 k-points) to 7.6 min (48 atoms, 120 k-points) on 16 vCPUs, summing to 5.9 h.", "r²SCAN single point, 18 runs (192 atoms, 24 k-points, spin-polarised): 3.5 to 7.6 min each on 32 vCPUs (Intel Xeon), summing to 88 min.", "PBEsol+U single point, 4 runs (24 atoms, spin-polarised): from 5 s (36 k-points) to 17 s (160 k-points) on 16 vCPUs, summing to 51 s.", "PBEsol+U single point, 2 runs (24 atoms, 20 k-points, spin-polarised, light settings): 7 to 8 s each on 4 vCPUs (AMD EPYC).", "PBEsol+U search for the lowest filling of the orbitals, 2 runs (24 atoms, 12 k-points, spin-polarised, light settings): 6 to 8 s each on 4 vCPUs (AMD EPYC).", "PBEsol+U relaxation (24 atoms, 72 k-points, spin-polarised, 7 steps): 55 s on 16 vCPUs (Intel Xeon).", "PBEsol+U single point with band energies, 2 runs (24 atoms, 144 k-points, spin-polarised): 22 s (bands at 59 k-points) and 25 s (bands at 249 k-points) on 16 vCPUs (AMD EPYC).", "PBEsol+U DFPT permittivity and Born charges with their ground state (24 atoms, 144 k-points, further k-points of its own for the field's response, spin-polarised): 99 s on 16 vCPUs (AMD EPYC).", "phonopy, phonon spectrum and thermal properties from given force constants (12 atoms): 7 s on 4 vCPUs (AMD EPYC).", "phonopy, phonon spectrum and thermal properties from given force constants (12 atoms): 91 s on 1 vCPU (Intel Xeon).", "phonopy, phonon density of states from given force constants (12 atoms): 38 s on 1 vCPU (Intel Xeon).", "phonopy, phonon dispersion from given force constants (12 atoms): 1 s on 1 vCPU (Intel Xeon).", "Together these used 143 vCPU-hours."]}}